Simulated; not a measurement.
{"material": "Pm-3m YAg(110) on I4/m Ti₅Te₄(100)", "family": "joints between two conductors", "design": {"substrate": "Ti5Te4", "film": "YAg", "fit": 1}, "method": "One abrupt interface between two stoichiometric slabs in vacuum, at 0 K, with the film strained to the substrate. Indices are on the axes of each space group's standard setting. Each crystal was relaxed beforehand in r²SCAN+rVV10 in VASP. The learned potential PET-MAD ranked its faces and endings, and with D3 chose the arrangement, and but for magnetic metals and some other magnets set the film's thinning and inner displacements and each slab's far face, which DFT holds as they are. r²SCAN+rVV10 in our DFT code (PAW, 480 eV, dipole correction) relaxed up to 6 Å on each side of the interface, and the same atoms of each slab alone, for up to three pairs of endings. The values are those of the pair with the highest work of separation less the cost of its two cuts, which is the potential's less what the bare slabs gain in DFT.", "check_against_measurements": {"summary": "The works were compared with published values for 30 pairs. The 6 pairs of solid elements, whose values rest on estimated surface energies, were 0.27 J/m² off (root mean square), but the 24 of a metal on a carbide, nitride or boride, mostly measured as liquid drops and then raised by 28% (the median by which the solid metals' calculated surface energies exceed their liquids' measured surface tensions), were 1.3 J/m² too high on average, and their differences hardly beat predicting none (1.15 against 1.26 J/m²). The work functions of 41 faces, nearly all of elements, were 0.31 eV off, and 0.11 eV too low on average. Works between other compounds, and the distance, are unchecked. About a fifth of the library was added after this comparison: most of its magnets, ordered alloys and semimetals, every crystal of over 24 atoms, and those with Pr, Nd or a noble gas.", "properties": {"work of separation": {"bar": "missed, with an error in a change of 1.18 J/m², against a bar of 0.45 and 1.44 for predicting no change", "least_change_taken_as_resolved": "1.45 J/m²"}, "contact potential": {"bar": "missed, with an error in a change of 0.41 eV, against a bar of 0.30 and 0.82 for predicting no change", "least_change_taken_as_resolved": "0.45 eV"}}}, "warnings": ["Nothing tests how far the two crystals would react in time, or whether this interface could be grown. Other faces, endings or oxygen contents can give very different values."], "substrate": {"formula": "Ti5Te4", "space_group": "I4/m", "lattice_lengths_A": [10.152, 10.152, 3.738], "face": "(100)", "cells_in_the_ending": 1, "outer_planes_before_relaxing": "Te, Ti at 0.9 Å, Ti at 1.6 Å, Te at 2.2 Å", "on_the_relaxed_bare_face": "each element's outermost atom lies at a depth of 0.0 Å for Te and 1.1 Å for Ti", "bare_work_function_eV": 3.76}, "film": {"formula": "YAg", "space_group": "Pm-3m", "lattice_lengths_A": [3.61, 3.61, 3.61], "face": "(110)", "cells_in_the_ending": 1, "outer_planes_before_relaxing": "YAg, YAg at 2.6 Å", "on_the_relaxed_bare_face": "each element's outermost atom lies at a depth of 0.0 Å for Y and 0.2 Å for Ag", "note": "The lattice lengths are the unstrained crystal's, and the bare levels the strained film's.", "bare_work_function_eV": 3.37}, "fit": "2 cells of YAg(110) on 1 of Ti₅Te₄(100), with [001] along [001], in 37.9 Å² and 47 atoms; the film is strained by +3.5% and −0.6% in the plane and −1.4% along its normal", "values": {"work_of_separation_J_per_m2": 0.99, "shortest_distance_across_A": 2.89, "contact_potential_eV": -0.39}, "standard_errors": {}, "definitions": {"work_of_separation_J_per_m2": "The energy to part the interface into two relaxed slabs, with the film still strained.", "shortest_distance_across_A": "The shortest distance between an atom of the substrate and one of the film.", "contact_potential_eV": "The film's work function less the substrate's, on the bare faces that join."}, "search": ["the learned potential PET-MAD, with D3's dispersion, relaxed 32 placings, and has a work of separation of 1.13 J/m² for this one", "Ti₅Te₄ ends, before relaxing and in one cell of its face, in Te, Ti at 0.9 Å, Ti at 1.6 Å, Te at 2.2 Å", "YAg ends, before relaxing and in one cell of its face, in YAg, YAg at 2.6 Å"], "other_endings": [], "bonding": "shortest distance across 2.89 Å (Ag–Te, the film's atom first); contacts within 1.17 times their covalent radii and 0.7 Å of both atoms' shortest: Ag–Te 5.3 per nm² at 2.89 Å, Y–Te 7.9 per nm² at 3.03–3.57 Å, Y–Ti 5.3 per nm² at 3.34 Å, Ag–Ti 2.6 per nm² at 3.48 Å", "structure": {"cell_A": [[3.738, 0.0, 0.0], [0.0, 10.152, 0.0], [0.0, 0.0, 40.96]], "symbols": "Te Ti Ti Te Ti Te Ti Ti Te Te Ti Ti Te Ti Te Ti Ti Te Te Ti Ti Te Ti Te Ti Ti Te Y Ag Y Ag Y Ag Y Ag Y Ag Y Ag Y Ag Y Ag Y Ag Y Ag", "substrate_atoms": 27, "positions_from_the_learned_potential_A": [[0.0, 0.63, 6.7], [1.87, 9.09, 7.87], [1.87, 1.69, 8.48], [0.0, 7.31, 8.94], [0.0, 0.0, 9.62], [0.0, 2.92, 10.14], [1.87, 8.23, 10.85], [1.87, 1.3, 11.47], [1.87, 5.67, 11.85], [0.0, 9.57, 12.43], [0.0, 3.83, 12.77], [0.0, 6.97, 13.41], [1.87, 2.24, 14.08], [1.87, 5.08, 14.66], [1.87, 7.91, 15.25], [0.0, 3.18, 15.91], [3.74, 6.33, 16.56], [3.73, 0.58, 16.89], [1.87, 4.49, 17.49], [1.87, 8.84, 17.87], [1.87, 1.92, 18.47], [3.73, 7.21, 19.2], [0.01, 10.14, 19.67], [3.74, 2.87, 20.39], [1.87, 8.32, 20.9], [1.87, 1.12, 21.42], [3.73, 9.6, 22.47], [3.73, 7.19, 34.26], [1.86, 4.65, 34.03], [3.73, 4.65, 31.72], [1.87, 7.19, 31.84], [3.73, 7.19, 29.23], [1.86, 4.65, 29.23], [3.74, 4.66, 26.75], [1.87, 7.25, 26.41], [3.74, 6.98, 23.94], [1.86, 4.66, 24.44], [3.73, 2.11, 34.26], [1.86, 9.73, 34.03], [3.73, 9.72, 31.72], [1.87, 2.11, 31.84], [3.73, 2.11, 29.23], [1.86, 9.73, 29.23], [3.73, 9.73, 26.83], [1.87, 2.1, 26.5], [3.73, 2.29, 23.89], [1.87, 9.87, 24.62]], "relaxed_positions_A": [[0.0, 0.63, 6.7], [1.87, 9.09, 7.87], [1.87, 1.69, 8.48], [0.0, 7.31, 8.94], [0.0, 0.0, 9.62], [0.0, 2.92, 10.14], [1.87, 8.23, 10.85], [1.87, 1.3, 11.47], [1.87, 5.67, 11.85], [0.0, 9.57, 12.43], [0.0, 3.83, 12.77], [0.0, 6.97, 13.41], [1.87, 2.24, 14.08], [1.87, 5.08, 14.66], [1.87, 7.91, 15.25], [0.0, 3.18, 15.91], [3.74, 6.33, 16.56], [3.74, 0.6, 16.91], [1.87, 4.49, 17.49], [1.87, 8.87, 17.86], [1.87, 1.94, 18.48], [3.74, 7.24, 19.16], [-0.0, 10.13, 19.68], [3.74, 2.84, 20.43], [1.87, 8.33, 20.85], [1.87, 1.08, 21.46], [3.74, 9.53, 22.48], [3.74, 7.2, 34.3], [1.86, 4.66, 34.07], [3.73, 4.66, 31.76], [1.87, 7.2, 31.88], [3.73, 7.2, 29.26], [1.87, 4.67, 29.26], [3.73, 4.68, 26.82], [1.87, 7.28, 26.57], [3.73, 6.99, 24.12], [1.87, 4.64, 24.52], [3.74, 2.13, 34.3], [1.86, 9.74, 34.07], [3.73, 9.74, 31.76], [1.87, 2.13, 31.88], [3.73, 2.13, 29.26], [1.87, 9.74, 29.26], [3.73, 9.75, 26.88], [1.87, 2.12, 26.57], [3.74, 2.28, 23.95], [1.87, 9.86, 24.66]], "largest_force_eV_per_A": 0.024}, "run_times": ["structure search with the learned potential PET-MAD and D3 (47 atoms): 150 s on 16 vCPUs (AMD EPYC).", "r²SCAN+rVV10 relaxation of a slab in our DFT code, 3 runs (20 to 47 atoms): 17 to 121 s each on 16 vCPUs (AMD EPYC).", "r²SCAN+rVV10 single point of a slab in our DFT code, 3 runs (20 to 47 atoms): 18 to 97 s each on 16 vCPUs (AMD EPYC)."]}